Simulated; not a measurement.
{"step": "Ge–H + H on an anion → bare Ge + H₂, in a cell of charge +1", "site": "a dangling bond on Ge, backed by three Ge", "place": "0.7 Å into the Ge from interface 1, Ge(001) under SiO₂", "stack": "SiO₂ on Ge(001)", "series": ["H that takes the H off one passivated site (at H97, a dangling bond on Ge, backed by three Ge) in a stack of SiO₂ on Ge(001), by that H", "the step X–H + H on an anion → bare X + H₂, in a cell of charge +1 (X is the site's own atom), at the dangling bonds in a stack of SiO₂ on Ge(001)"], "model": "The clean cell has 201 atoms and is 11.4 × 11.4 Å in the plane. It repeats 17 Å of Ge and 12 Å of amorphous SiO₂, with no vacuum. In the plane the Ge has r²SCAN's lattice constant (a = 5.677 Å). The film is one small, fully bonded network of about 2.2 g/cm³, which stands in for the glass. The channel's atoms with one, two and three bonds to O number 2, 5 and 0 at interface 1, and 2, 6 and 0 at interface 2. The cell is one of 48 networks that were annealed by switching bonds under a model of springs, with four H atoms on chosen sorts of site. The learned potential PET-MAD relaxed the lowest, and r²SCAN chose among eight for a low energy, a clean gap, a small field in the channel and a usual density. The cell was aged until 47 anneals and pushes with PET-MAD proposed nothing that r²SCAN put 0.01 eV lower. r²SCAN then relaxed its atoms and its period. A real interface has many local structures, and this is only one.", "method": "Plane-wave PAW DFT in our DFT code, with waves that fade out about a cutoff of 510 eV and end at 561, the one k-point (¼, ¼, ¼) and 0.01 eV of Gaussian smearing. A model of springs sketched routes for this step, with its possible partners and the sides from which they meet. A learned potential followed those, and proposed 4 routes. The meta-GGA r²SCAN took a single point at each one's top, and relaxed the ends of each, with all atoms free in a fixed lattice. It ran a climbing-image nudged elastic band of five inner images on 3 of them, and the one with about the lowest top is given, with a preference for the named bonds and for low ends. The screened hybrid HSE06 then relaxed that route's ends and band again. The values in the double range-separated hybrid HISS are single points on HSE06's structures. A charge's periodic images are removed by this study's own solution of Komsa and Pasquarello's model for layered dielectrics. A band edge is the bulk's in the same functional, lined up by the potential in its layer. Every functional's start, top and end were solved with a search for lower electronic states. This is one step at one site of one model, and another mechanism can be lower. The energies have no vibrations, tunnelling or temperature.", "known_errors": "Against 10 measured activation energies of H₂'s reaction with dangling bonds and of the H's loss, with zero-point terms, HSE06 was 0.35 eV off on average (16% of their size). That missed our marks, but beat predicting no change between like cases. The others' mean misses were: HISS 0.36 eV (17%), r²SCAN 0.39 eV (18%). At the Si and Ge of a channel, its barriers counted from H₂ in the gas were on average 0.33 eV too low (21%), and its energies to free an H atom 0.48 eV too high (18%). Some of the measured barriers count from H₂ dissolved in the oxide, which could move that first error by 0.1 eV (6%) either way. Those are all in Si, SiGe, SiC or SiO₂, and no other material's, passivant's or step's energy was checked. In 162 cases drawn at random, a wider search from another seed found a top over 0.1 eV lower in r²SCAN for 11, by up to 1.05 eV (65% of its barrier). In 124 cases, VASP's r²SCAN barrier on the same structures differed by 0.01 eV on average (0.9%). A site alone was relaxed once from the clean stack's structure, with no search for lower forms. ", "notes": ["In r²SCAN another route's start, with the reactants placed otherwise, lies 0.44 eV under this one's, so the barrier from there is that much higher."], "conventions": "The reaction energy is the end's less the start's. Each is this route's own local minimum, with the reactants or the products side by side, and their lowest form can lie well under it. Atoms keep their numbers in the clean stack, but for added ones and the site's own H, which follow those, and z runs across the layers. Each near atom is given in one periodic image, so a bond may cross the cell's edge. An IAO charge is an atom's charge in our DFT code's intrinsic atomic orbitals. This thin cell's gap is wider than the bulk's, so it can hold a carrier on atoms that it would leave in a thick layer.", "bonds_in_HSE06": {"broken": ["Ge92–H202", "O166–H203"], "formed": ["H202–H203"]}, "barrier_eV": {"HSE06": 0.64, "HISS": 0.78, "r²SCAN": 0.51}, "reverse_barrier_eV": {"HSE06": 0.31, "HISS": 0.38, "r²SCAN": 0.26}, "reaction_energy_eV": {"HSE06": 0.33, "HISS": 0.39, "r²SCAN": 0.25}, "eV over the neutral dangling bond alone, H₂ in the gas and a hole at the valence edge of Ge": {"start": {"HSE06": 0.08, "HISS": -0.16, "r²SCAN": 0.38}, "top": {"HSE06": 0.72, "HISS": 0.62, "r²SCAN": 0.89}, "end": {"HSE06": 0.41, "HISS": 0.23, "r²SCAN": 0.63}}, "agreement_of_the_functionals": {"spread_of_the_barrier": "0.27 eV, or 42% of HSE06's barrier", "all_give_the_reaction_energy_one_sign": true}, "paths": {"HSE06": {"distance_along_it_angstrom": [0.0, 0.27, 0.66, 1.04, 1.52, 2.01, 2.46], "uncorrected_energy_eV": [0.0, 0.01, 0.17, 0.67, 0.51, 0.42, 0.4], "lengths_angstrom": {"Ge92–H202": [1.55, 1.56, 1.6, 1.78, 1.98, 2.1, 2.13], "O166–H203": [0.98, 0.98, 1.03, 1.43, 1.9, 2.26, 2.44], "H202–H203": [1.78, 1.69, 1.33, 0.91, 0.78, 0.77, 0.77]}}, "r²SCAN": {"distance_along_it_angstrom": [0.0, 0.36, 0.68, 1.03, 1.58, 2.05, 2.51], "uncorrected_energy_eV": [0.0, 0.02, 0.18, 0.55, 0.4, 0.34, 0.33], "lengths_angstrom": {"Ge92–H202": [1.55, 1.56, 1.61, 1.78, 2.02, 2.13, 2.19], "O166–H203": [0.98, 0.99, 1.05, 1.44, 1.94, 2.24, 2.41], "H202–H203": [1.8, 1.61, 1.28, 0.9, 0.78, 0.77, 0.77]}}}, "hydrogen's_vibrations_in_r²SCAN": {"moving_atoms_with_all_others_held": ["H202", "H203"], "harmonic_modes_per_cm": {"start": [397, 517, 626, 1233, 1948, 3310], "top": ["328i", 364, 901, 1063, 1331, 2055], "end": [210, 249, 309, 480, 596, 4032]}, "zero_point_energy_to_add_eV": {"barrier": {"H": -0.144, "D": -0.102}, "reverse_barrier": {"H": -0.01, "D": -0.007}, "reaction_energy": {"H": -0.134, "D": -0.095}}}, "rates": {"about": "Estimates as (kT/h) exp(−barrier/kT), with any zero-point term above, and with no entropy or tunnelling. They are for atoms that already lie as at that end, so the supply of a reactant isn't in them. A barrier under 0.15 eV has none, nor has a path with no top between its ends, or an end that is held or that lies over a dip. The isotope ratio is from the harmonic partition functions of the modes above. An error of 0.1 eV is a factor of 18 at 125 °C, and of 6 at 400 °C.", "forward at 125 °C": {"log10_per_second": {"HSE06": 6.6, "HISS": 4.9, "r²SCAN": 8.3}, "spread_in_decades": 3.4, "rate_over_that_with_D_for_every_moving_H": 3.9}, "forward at 400 °C": {"log10_per_second": {"HSE06": 9.4, "HISS": 8.4, "r²SCAN": 10.4}, "spread_in_decades": 2.0, "rate_over_that_with_D_for_every_moving_H": 2.4}, "reverse at 125 °C": {"log10_per_second": {"HSE06": 9.1, "HISS": 8.2, "r²SCAN": 9.8}, "spread_in_decades": 1.6, "rate_over_that_with_D_for_every_moving_H": 2.0}, "reverse at 400 °C": {"log10_per_second": {"HSE06": 10.9, "HISS": 10.4, "r²SCAN": 11.3}, "spread_in_decades": 0.9, "rate_over_that_with_D_for_every_moving_H": 1.9}}, "electrons_in_HSE06": {"gap of Ge, eV": 0.67, "start": {"iao_charges": {"H202": -0.09, "H203": 0.42, "Ge92": 0.06, "O166": -0.74}}, "top": {"iao_charges": {"H202": -0.08, "H203": 0.24, "Ge92": 0.19, "O166": -0.84}, "localised orbitals over the valence edge of Ge": [{"eV": 0.69, "spin": "both", "filling": 0.0, "largest_shares": {"Ge92": 0.14, "H203": 0.06, "H202": 0.06, "Ge84": 0.05}}]}, "end": {"iao_charges": {"H202": 0.07, "H203": 0.08, "Ge92": 0.22, "O166": -0.93}, "localised orbitals over the valence edge of Ge": [{"eV": 0.52, "spin": "both", "filling": 0.0, "largest_shares": {"Ge92": 0.27, "H203": 0.06, "H202": 0.06, "Ge91": 0.05}}]}}, "ends_in_HSE06": {"start": [{"atom": "H202", "bonds_angstrom": {"Ge92": 1.554}}, {"atom": "H203", "bonds_angstrom": {"O166": 0.98}}, {"atom": "Ge92", "bonds_angstrom": {"H202": 1.554, "Ge83": 2.445, "Ge84": 2.449, "Ge91": 2.502}, "bond_angles_degrees": [103.2, 107.9, 108.2, 109.6, 112.8, 114.5]}, {"atom": "O166", "bonds_angstrom": {"H203": 0.98, "Si103": 1.762, "Si129": 1.781}, "bond_angles_degrees": [107.3, 109.5, 137.9]}], "end": [{"atom": "H202", "bonds_angstrom": {"H203": 0.77}}, {"atom": "H203", "bonds_angstrom": {"H202": 0.77}}, {"atom": "Ge92", "bonds_angstrom": {"Ge84": 2.438, "Ge83": 2.44, "Ge91": 2.551}, "bond_angles_degrees": [109.6, 115.9, 116.3]}, {"atom": "O166", "bonds_angstrom": {"Si129": 1.622, "Si103": 1.626}, "bond_angles_degrees": [142.3]}]}, "near_atoms_in_HSE06_angstrom": {"start": {"H203": [-0.15, -0.28, 0.51], "H202": [0.77, 0.53, -0.78], "O166": [-0.79, -0.59, 1.19], "Ge92": [0.51, 0.25, -2.29], "Si129": [-1.6, -2.04, 0.55], "Si103": [-1.16, 0.74, 2.28], "O172": [-2.17, -1.51, -0.83], "O180": [-2.0, 1.72, 1.38], "O157": [-0.44, -3.07, 0.23], "O201": [0.22, 1.4, 2.72], "O196": [2.39, 1.31, 1.41], "Ge91": [-1.34, -1.42, -2.45], "Si114": [1.76, 0.87, 2.81], "O177": [1.64, -0.75, 2.93], "O153": [-1.86, 0.01, 3.52], "O167": [-2.63, -2.48, 1.65], "Si109": [3.49, 1.84, 0.36], "O136": [4.04, 0.56, -0.44], "Ge83": [-0.37, 2.19, -3.48], "O195": [2.9, 2.88, -0.73], "Ge84": [2.45, -0.64, -3.49], "O193": [0.02, -2.99, 3.28], "Si104": [1.02, -1.87, 3.94], "Ge76": [1.1, -2.05, -5.01]}, "top, those over 0.1 Å from the start": {"H203": [0.0, 0.0, 0.0], "H202": [0.54, 0.39, -0.61], "O166": [-0.77, -0.53, 1.09], "Ge92": [0.41, 0.16, -2.37], "Si129": [-1.52, -1.95, 0.56], "Si103": [-1.12, 0.68, 2.2], "Ge91": [-1.45, -1.52, -2.45]}, "end, those over 0.1 Å from the start": {"H203": [0.48, 0.44, -0.43], "H202": [0.77, 1.11, -0.68], "O166": [-0.85, -0.66, 1.29], "Ge92": [0.45, 0.18, -2.58], "Si129": [-1.54, -1.97, 0.62], "Si103": [-1.17, 0.63, 2.22], "Ge91": [-1.45, -1.52, -2.4], "O153": [-1.94, 0.09, 3.54], "O167": [-2.65, -2.62, 1.57]}}, "other_routes_in_r²SCAN": ["Its top lies 0.06 eV over the given one's.", "Its top lies 0.06 eV over the given one's."], "run_times": ["r²SCAN relaxation in our DFT code (201 atoms): 65 s on 16 vCPUs (AMD EPYC).", "r²SCAN single point with a search for lower states in our DFT code, 5 runs (200 to 202 atoms): 143 to 404 s each on 16 vCPUs (AMD EPYC, Intel Xeon).", "sketches of the reaction's routes from a model of springs: 5 s on 2 vCPUs (AMD EPYC).", "searches for saddles and their ends with a learned potential, and not DFT (202 atoms): 48 s on one shared H100.", "r²SCAN single point in our DFT code, 4 runs (202 atoms): 51 to 229 s each on 16 vCPUs (AMD EPYC, Intel Xeon).", "r²SCAN relaxation of a reaction's end in our DFT code, 9 runs (200 to 202 atoms): 133 to 330 s each on 16 vCPUs (AMD EPYC, AMD EPYC 9755, Intel Xeon).", "r²SCAN elastic band in our DFT code, 3 runs (202 atoms): 2,228 to 3,541 s each on 16 vCPUs (Intel Xeon).", "HSE06 relaxation in our DFT code (201 atoms): 404 s on 16 vCPUs (AMD EPYC).", "HSE06 single point with a search for lower states in our DFT code (201 atoms): 45 s on one H200.", "HSE06 relaxation of a reaction's end in our DFT code, 2 runs (202 atoms): 546 to 664 s each on 16 vCPUs (AMD EPYC 9755, Intel Xeon).", "HSE06 elastic band in our DFT code (202 atoms): 95 s on one H100.", "HSE06 single point with a search for lower states in our DFT code, 4 runs (200 to 202 atoms): 39 to 47 s each on one H100.", "HSE06 relaxation of a reaction's end in our DFT code (200 atoms): 25 s on one H100.", "HISS single point with a search for lower states in our DFT code, 4 runs (200 to 202 atoms): 53 to 76 s each on one H100.", "HISS single point with a search for lower states in our DFT code (201 atoms): 64 s on one H200.", "r²SCAN displacements of hydrogen in our DFT code, 3 runs (202 atoms): 338 to 475 s each on 16 vCPUs (AMD EPYC)."]}